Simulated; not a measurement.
{"formula": "NaSrCuF6", "space_group": "P312", "property": "magnetic ground state among collinear orders", "method": {"name": "r²SCAN", "program": "dft", "known_error": "On insulators without a U in our tests, it told rightly whether a magnet has a net moment or is an antiferromagnet in 124 of 135, missed measured ordered moments by 0.4 μB on average, and gave an order to 9 of 22 that really have none. Its competing phases and elements may have used any of our builds. Put on one zero, their energies agreed within 0.13 meV per atom in nine of ten, but about one magnetic run in fifty ended in another state."}, "notes": ["The moments are spins alone, and a site's is that within a sphere whose radius is about 0.4 of its atom's shortest bond."], "caution": "Some of these results are doubtful; see the notes after them.", "values": {"magnetic_order": "antiferromagnetic", "kind_of_order_is_decided_in_this_method": true, "net_moment_μB_per_formula_unit": 0.0, "site_moments_μB": {"Cu": [1.23, -1.23], "F": [0.12, -0.12]}, "list_of_orders": [{"order": "the ground state's order (spins opposed in all of the Cu–Cu pairs at 5.07 Å and none at 5.43 Å)", "energy_meV_per_magnetic_atom": -0.8}, {"order": "spins opposed in none of the Cu–Cu pairs at 5.07 Å and 2/3 at 5.43 Å", "energy_meV_per_magnetic_atom": -0.4}, {"order": "spins opposed in all of the Cu–Cu pairs at 5.07 Å and 2/3 at 5.43 Å", "energy_meV_per_magnetic_atom": -0.2}, {"order": "spins opposed in half of the Cu–Cu pairs at 5.07 Å and 2/3 at 5.43 Å", "energy_meV_per_magnetic_atom": 0.0}, {"order": "parallel spins", "energy_meV_per_magnetic_atom": 0}]}, "structure": {"cell": {"a": 5.434, "c": 5.068}, "sites": [["Na", "1a", 0, 0, 0], ["Sr", "1d", "1/3", "2/3", 0.5], ["Cu", "1e", "2/3", "1/3", 0], ["F", "6l", 0.3799, 0.0489, 0.7858]], "relaxed_in": "r²SCAN", "starting_structure": "a calculated one from the Alexandria database"}, "ground_state": {"method": "r²SCAN", "program": "dft", "energy_above_hull_meV_per_atom": 4}, "notes_on_the_results": {"notes": ["By their coarse meshes of k-points, the list's energies can be several meV off.", "The lowest orders that were compared lie within 1 meV per magnetic atom of each other, so in this method the crystal would order only below about 10 K, if at all, unless other pairs of spins couple more strongly.", "Spins are opposed in all of the Cu–Cu pairs at 5.07 Å and in none at 5.43 Å. The spins form alternating (001) layers, 5.1 Å apart.", "This is the lowest state found from six collinear starts. The list's distances and energies, per Cu, are from rougher runs with fewer k-points, on the structure relaxed from parallel spins. With the full k-points, and relaxed only where that promised a gain, this state lies 0.8 meV per Cu below parallel spins. Relaxing this order promised next to no gain, so its structure is the one to which the parallel start relaxed. The list leaves out the state without moments, which lies at +1236.", "Without a U, the gap in r²SCAN of a compound with moments on an open d shell can be several times too narrow."]}}